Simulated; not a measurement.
{"formula": "RaZnOS", "space_group": "Cmcm", "property": "relaxed structure and formation energy", "method": {"name": "r²SCAN", "program": "dft", "known_error": "On compounds other than oxides and halides in our tests, it missed measured formation enthalpies by 0.06 eV per atom and volumes by 1.6% on average."}, "notes": ["A learned potential took the relaxation's first steps, and DFT finished it. No distortion of lower symmetry was looked for, except any that an order of spins or orbitals brings, so the crystal may be unstable against one.", "The values with spin–orbit coupling rest on a further run, with no atom moved. All the others leave it out.", "The hull is built from a list of measured and predicted phases of these elements, in the same method. Most of those were relaxed by a learned potential and then loosely by DFT, which in a few left the potential's cell as it was.", "Our list of phases has no other structure of this formula, so none was compared.", "Nearly all the compounds of Ra from which the hull is built are copies of like elements' compounds, so a missing competing phase is likelier than usual.", "Radium has no stable isotope, so this crystal is radioactive.", "The gap in r²SCAN is typically 20 to 30% too narrow, by our tests."], "values": {"formation_energy_eV_per_atom": -1.971, "energy_above_hull_meV_per_atom": 0, "cohesive_energy_eV_per_atom": 4.15, "band_gap_eV": 2.63, "gap_is_direct": true, "least_direct_gap_eV": 2.63, "density_g_per_cm3": 6.8, "volume_Å3_per_atom": 20.73, "magnetic_order": "none", "formation_energy_with_spin_orbit_eV_per_atom": -1.97, "band_gap_with_spin_orbit_eV": 2.61, "least_direct_gap_with_spin_orbit_eV": 2.61, "dimensions_of_bonding": 3, "is_polar": false, "nearest_neighbours_Å": {"Zn–O": 1.99, "Zn–S": 2.35, "Ra–O": 2.93}, "neighbours": {"Ra": "4 O at 2.93 Å, 4 S (2 at 3.29 and 2 at 3.36 Å) and 2 Zn at 3.35 Å [1 more S at 3.91 Å]", "Zn": "2 O at 1.99 Å (104° apart) and 2 S at 2.35 Å [ZnO₂S₂ tetrahedron, angles 104 to 117°]", "O": "2 Zn at 1.99 Å (180° apart) and 4 Ra at 2.93 Å", "S": "2 Zn at 2.35 Å (117° apart) and 4 Ra (2 at 3.29 and 2 at 3.36 Å)"}, "shortest_distances_of_other_pairs_Å": {"Zn–Zn": 3.97}, "lowest_mixture_of_other_formulas": [{"formula": "ZnO", "space_group": "P6_3mc", "share_of_atoms": 0.5, "formation_energy_eV_per_atom": -1.636, "structure_is_from": "the Materials Project"}, {"formula": "RaS", "space_group": "Fm-3m", "share_of_atoms": 0.5, "formation_energy_eV_per_atom": -2.269, "structure_is_by_analogy": true}], "energy_above_that_mixture_meV_per_atom": -18}, "structure": {"cell": {"a": 4.01, "b": 13.212, "c": 6.261}, "sites": [["Ra", "4c", 0, 0.3897, 0.25], ["Zn", "4c", 0, 0.0927, 0.25], ["O", "4a", 0, 0, 0], ["S", "4c", 0, 0.6858, 0.25]], "relaxed_in": "r²SCAN", "before_relaxation": {"source": "a calculated one, made by putting other elements into a structure from the Materials Project or the Crystallography Open Database, with its cell estimated from like compounds, by learned potentials and a fit to DFT's volumes", "space_group": "Cmcm", "cell": {"a": 4.09, "b": 13.375, "c": 6.302}, "sites": [["Ra", "4c", 0, 0.3889, 0.25], ["Zn", "4c", 0, 0.0905, 0.25], ["O", "4a", 0, 0, 0], ["S", "4c", 0, 0.6828, 0.25]]}}, "notes_on_the_results": {"notes": ["Through its 4 O and 4 S, Ra shares faces with 2 Ra, edges with 6 Ra and 7 Zn, and corners with 6 Ra and 2 Zn. Through its 2 O and 2 S, Zn shares edges with 7 Ra, and corners with 2 Ra and 4 Zn (Zn–O/S–Zn 117 to 180°).", "The formation energy is relative to bcc Ra, hcp Zn, O₂ molecules and orthorhombic S₈.", "The relaxed crystal is itself among the listed phases, one built by analogy with a form of BaZnOS.", "No moments survive from a start with parallel spins.", "The band gap is direct, at Γ."]}, "run_times": {"relaxation_and_ground_state": ["r²SCAN single point, 3 runs (8 atoms): from 5 s (48 k-points) to 24 s (48 k-points, spin-polarised) on 4 vCPUs, summing to 38 s.", "r²SCAN relaxation (8 atoms, 48 k-points, 8 steps): 64 s on 4 vCPUs (Intel Xeon 6975P-C).", "r²SCAN single point with band energies, 2 runs (8 atoms, 72 k-points): 7 s (bands at 4 k-points) and 21 s (bands at 82 k-points) on 4 vCPUs.", "r²SCAN+SOC single point with band energies (8 atoms, 48 k-points, bands at 10 k-points): 84 s on 4 vCPUs (Intel Xeon).", "Together these used 14 vCPU-minutes."]}}